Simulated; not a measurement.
{"formula": "PdAuBi", "space_group": "Cmcm", "property": "Mössbauer parameters", "of": {"nucleus": "197Au"}, "method": {"name": "r²SCAN", "program": "dft", "known_error": "Those of linear gold(I) were 11 to 38% too small, and those of square-planar gold(III) up to 1.9 mm/s off, most of all where the measured one is near zero."}, "notes": ["Spin–orbit coupling is left out, which can move the gradients at and beside Au and Bi. In our tests it moved some heavy elements' by next to nothing, and Bi's in Bi₂Se₃ by over half."], "caution": "The crystal's structure or ground state is in some doubt; see the notes after the results.", "values": {"sites": {"Au": {"isomer_shift_mm_per_s": null, "quadrupole_splitting_mm_per_s": -2.22, "Vzz_1e21_V_per_m2": -20.5, "asymmetry": 0.37, "Vzz_axis": "at 17° to its shortest bond (to Au)"}}}, "structure": {"cell": {"a": 3.934, "b": 11.29, "c": 5.591}, "sites": [["Pd", "4c", 0, 0.3723, 0.25], ["Au", "4a", 0, 0, 0], ["Bi", "4c", 0, 0.6961, 0.25]], "relaxed_in": "r²SCAN", "starting_structure": "a calculated one from the Alexandria database"}, "ground_state": {"method": "r²SCAN", "program": "dft", "energy_above_hull_meV_per_atom": 50, "magnetic_order": "none"}, "notes_on_the_results": {"notes": ["The parameters are for atoms at rest. Velocities are for the γ ray of 77.3 keV. The splitting has the sign of eQVzz, for the ground level's tabulated quadrupole moment Q of +547 mb (Stone, IAEA, INDC(NDS)-0833, 2021).", "At Au the isomer shift comes out as +1.89 mm/s.", "By Löwdin's projections in the DFT code, Au's d orbitals hold 9.75 electrons, and dxy + dx²−y² − (dxz + dyz)/2 − dz² is +0.02, with z along the axis of Vzz. These counts move charge from anions to cations, so they compare only between sites with like neighbours, and to about 0.03 electron. A positive imbalance makes Vzz more positive, but uneven p orbitals, which aren't counted, often outweigh it.", "The isomer shift is against a source in Pt, from the density at the nucleus by a straight line that is fitted to the measured shifts of 12 sites. It misses those by nearly a fifth of their range, so the shift isn't given as a value.", "The remaining notes are on the crystal's structure and ground state.", "The crystal's relaxation moved far from the starting structure."]}, "run_times": {"this_property": ["r²SCAN single point with electric field gradients (6 atoms, 3,300 k-points): 1.8 min on 4 vCPUs (Intel Xeon).", "r²SCAN single point with electric field gradients on a coarser k-mesh as a check (6 atoms, 1,536 k-points): 57 s on 4 vCPUs (Intel Xeon).", "r²SCAN single point (6 atoms, 756 k-points): 31 s on 4 vCPUs (AMD EPYC).", "Together these used 13 vCPU-minutes."]}}